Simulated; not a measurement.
{"formula": "TiPd4Sn", "space_group": "C2/m", "property": "relaxed structure and formation energy", "method": {"name": "r²SCAN", "program": "dft", "known_error": "On alloys and other crystals with few anions or none in our tests, it missed measured formation enthalpies by 0.05 eV per atom and volumes by 1.5% on average. Its competing phases and elements may have used any of our builds. Put on one zero, their energies agreed within 0.13 meV per atom in nine of ten, but about one magnetic run in fifty ended in another state."}, "notes": ["The values with spin–orbit coupling rest on a further run, with no atom moved. All the others leave it out.", "The hull is built from a list of measured and predicted phases of these elements, in the same method. Most of those were relaxed by a learned potential and then loosely by DFT, which in a few left the potential's cell as it was.", "In our tests the cohesive energies of 22 transition metals missed by 0.4 eV per atom on average, and a compound carries its elements' errors in proportion.", "The states at the Fermi level are averaged over about 0.1 eV.", "A label such as Pd1 counts that element's sites, in the structure's order.", "The formation energy is relative to ω-Ti (lower in r²SCAN than its usual form), fcc Pd (ferromagnetic in r²SCAN, unlike the real metal; the moments lower that metal by about 10 meV per Pd atom) and grey Sn.", "Our list of phases has no other structure of this formula, so none was compared.", "r²SCAN puts grey tin, the reference for Sn, about 0.1 eV per atom too far below white tin, the metal (against the real difference in Mehl et al., arXiv:2010.07168). So a metal's formation energy can be about 0.1 eV too high for each Sn atom, as our fit to measured intermetallics also finds, with a wide scatter. That changes its energy above the hull only where elemental Sn is a competing phase."], "structure": {"cell": {"a": 4.763, "b": 8.614, "c": 4.756, "beta": 104.75}, "sites": [["Ti", "2a", 0, 0, 0], ["Pd", "4g", 0, 0.3354, 0], ["Pd", "4h", 0, 0.1613, 0.5], ["Sn", "2d", 0, 0.5, 0.5]], "relaxed_in": "r²SCAN", "before_relaxation": {"source": "a calculated one from the Alexandria database", "space_group": "C2/m", "cell": {"a": 4.819, "b": 8.664, "c": 4.809, "beta": 105.46}, "sites": [["Ti", "2a", 0, 0, 0], ["Pd", "4g", 0, 0.3351, 0], ["Pd", "4h", 0, 0.1614, 0.5], ["Sn", "2d", 0, 0.5, 0.5]]}}, "values": {"formation_energy_eV_per_atom": -0.573, "energy_above_hull_meV_per_atom": 41, "cohesive_energy_eV_per_atom": 4.63, "band_gap_eV": 0.0, "states_at_fermi_level_per_eV_per_atom": 0.52, "unenhanced_sommerfeld_coefficient_mJ_per_K2_per_mol_of_atoms": 1.22, "density_g_per_cm3": 10.42, "volume_Å3_per_atom": 15.73, "magnetic_order": "none", "formation_energy_with_spin_orbit_eV_per_atom": -0.569, "band_gap_with_spin_orbit_eV": 0.0, "states_at_fermi_level_with_spin_orbit_per_eV_per_atom": 0.52, "dimensions_of_bonding": 3, "is_polar": false, "nearest_neighbours_Å": {"Ti–Pd": 2.75, "Pd–Sn": 2.76}, "neighbours": {"Ti": "10 Pd (4 at 2.75, 4 at 2.77 and 2 at 2.89 Å) and 2 Sn at 2.91 Å [cuboctahedron]", "Pd1": "2 Sn at 2.77 Å, 3 Ti (2 at 2.77 and 1 at 2.89 Å) and 7 Pd at 2.80 to 2.91 Å [cuboctahedron]", "Pd2": "2 Ti at 2.75 Å, 3 Sn (2 at 2.76 and 1 at 2.92 Å) and 7 Pd at 2.78 to 2.91 Å [cuboctahedron]", "Sn": "10 Pd (4 at 2.76, 4 at 2.77 and 2 at 2.92 Å) and 2 Ti at 2.91 Å [cuboctahedron]"}, "lowest_mixture_of_other_formulas": [{"formula": "TiPd3Sn", "space_group": "Cmcm", "share_of_atoms": 0.417, "formation_energy_eV_per_atom": -0.63, "structure_is_from": "Alexandria"}, {"formula": "TiPd3", "space_group": "P6_3/mmc", "share_of_atoms": 0.333, "formation_energy_eV_per_atom": -0.658, "structure_is_from": "the Materials Project"}, {"formula": "Pd2Sn", "space_group": "Pnma", "share_of_atoms": 0.25, "formation_energy_eV_per_atom": -0.528, "structure_is_from": "the Materials Project"}], "energy_above_that_mixture_meV_per_atom": 41}, "notes_on_the_results": {"notes": ["DFT reaches this structure both by itself and after a learned potential has taken the relaxation's first steps. No distortion of lower symmetry was looked for, except any that an order of spins or orbitals brings, so the crystal may be unstable against one.", "No lower state came from starting with parallel or opposed spins."]}, "run_times": {"relaxation_and_ground_state": ["The learned potential PET-MAD, first guess at the structure, which DFT may not use (6 atoms): 12 s on 4 vCPUs (AMD EPYC).", "r²SCAN single point, 13 runs (6 atoms): from 11 s (90 k-points, spin-polarised) to 38 s (972 k-points) on 4 vCPUs (Intel Xeon), summing to 4.8 min.", "r²SCAN single point, 9 runs (12 atoms, spin-polarised, light settings): from 11 s to 34 s (both of those: 160 k-points) on 16 vCPUs (Intel Xeon), summing to 3.1 min.", "r²SCAN relaxation, 3 runs (6 atoms): from 17 s (432 k-points, 4 steps) to 53 s (972 k-points, 11 steps) on 16 vCPUs (Intel Xeon), summing to 99 s.", "r²SCAN relaxation (6 atoms, 192 k-points, 5 steps): 20 s on 4 vCPUs (Intel Xeon).", "r²SCAN single point with band energies (6 atoms, 8×8×8 k-mesh, bands at 654 k-points): 16 s on 16 vCPUs (Intel Xeon).", "r²SCAN single point with density of states (6 atoms, 192 k-points, 1,536-point k-mesh for the density of states): 11 s on 16 vCPUs (Intel Xeon).", "r²SCAN+SOC single point with density of states (6 atoms, 192 k-points, 1,536-point k-mesh for the density of states): 44 s on 16 vCPUs (Intel Xeon).", "Together these used 1.9 vCPU-hours."]}}